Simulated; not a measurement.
{"material": "amorphous Sb₅₇S₄₃", "family": "selector and phase-change alloys", "design": {"base": "Sb", "second": "S", "second_percent": 43, "third": null, "third_percent": 0, "fourth": null, "fourth_percent": 0}, "nominal_atomic_percent": {"S": 43.0, "Sb": 57.0}, "method": "One cell of this glass, which learned potentials quenched from the melt and DFT then relaxed. One cell's values scatter about the glass's. The melts were cooled under a load, which was chosen to bring six trial glasses near their measured densities. So fast a quench leaves more disorder than a real glass has, and the composition may really crystallise or unmix. VASP then calculated the cells in r²SCAN+rVV10 at one k-point, without spin. A cell counts as relaxed if no force is over 0.15 eV/Å. A learned potential proposes how the ions follow a strain or a field, and directions in which it slides are pinned. That can leave one cell's modulus a fifth too high. The moduli are Voigt's averages, an upper bound. Neighbours are counted within 0.4 Å of the sum of their covalent radii but not across four-membered rings, and their means are over the atoms. The mean bond length averages each kind of bond's median. The formation energy is from the elements' crystals and molecules, whose runs had their own cutoff and k-meshes, with no correction. The electrons' responses are plain r²SCAN's. The spectrum is of independent electrons on a finer mesh, with the empty bands raised by HSE06's shift. Tauc's line is fitted where α is 100,000 to 400,000 per cm. The index is at 1550 nm, from that spectrum alone. The index leaves out the defects' absorption, below the Tauc gap or under 0.25 eV in r²SCAN. A nearly gapless cell's index can be a fifth from the others'.", "check_against_measurements": {"summary": "Against measurements on chalcogenide films and glasses, this method's mean error, and its root-mean-square error in a change, were: density 3% low and 4% (32 cases, and 1 with no value); Young's modulus 14% low and 20% (32 cases); index 7% high and 11% (18 cases); dielectric constant κ 4% high and 24% (8 cases, and 2 with no value); Tauc gap 22% low and 29% (27 cases). Over amorphous materials of all sorts, they were 1% high and 2% for 50 bond lengths, and 1% high and 13% for 53 coordination numbers. Between like materials the Tauc gap did no better than predicting no change. There were too few cases to judge dielectric constant κ. No formation energy or thermal conductivity was compared.", "properties": {"density": {"bar": "met", "least_change_taken_as_resolved": "10%"}, "Young's modulus": {"bar": "missed, with an error in a change of 20%, against a bar of 13% and 44% for predicting no change", "least_change_taken_as_resolved": "22%"}, "refractive index": {"bar": "missed, with an error in a change of 11%, against a bar of 3.5% and 22% for predicting no change", "least_change_taken_as_resolved": "13%"}, "mean bond length": {"bar": "missed, with an error in a change of 2.7% among films, against a bar of 2% and 22% for predicting no change", "least_change_taken_as_resolved": "4%"}, "mean coordination number": {"bar": "missed, with an error in a change of 13% (15% among films), against a bar of 10% and 69% for predicting no change", "least_change_taken_as_resolved": "17%"}}, "failed": {"Tauc gap, between like materials": "an error in a change of 29%, against a bar of 9% and 24% for predicting no change"}}, "atoms_in_the_cell": {"S": 42, "Sb": 56}, "density_g_per_cm3": 4.76, "youngs_modulus_gpa": 26.6, "mean_coordination": 2.714, "mean_bond_length_angstrom": 2.633, "formation_energy_ev_per_atom": -0.098, "refractive_index": 3.75, "tauc_gap_ev": 0.918, "bulk_modulus_gpa": 19.259, "shear_modulus_gpa": 10.474, "hse06_gap_between_levels_at_gamma_ev": 0.976, "failures": ["It gave no response to a field. The electrons didn't reach self-consistency."], "structure_from_the_learned_potential": {"cubic_cell_side_angstrom": 14.126, "positions_angstrom": {"S": [[2.265, 4.943, 12.284], [0.066, 7.464, 11.093], [2.608, 13.99, 4.117], [2.847, 8.806, 5.334], [13.589, 6.732, 7.628], [5.024, 6.514, 4.429], [10.49, 6.577, 0.052], [5.984, 9.262, 9.62], [3.453, 2.96, 5.024], [4.794, 7.899, 12.749], [13.612, 12.41, 2.086], [6.01, 10.229, 6.254], [8.512, 4.58, 8.938], [6.257, 1.566, 8.567], [2.871, 9.821, 8.26], [8.189, 11.435, 3.51], [8.947, 11.013, 7.361], [1.171, 11.338, 11.188], [2.669, 5.873, 6.819], [12.153, 3.335, 8.456], [7.662, 2.608, 11.553], [11.438, 9.194, 9.397], [5.699, 9.317, 2.199], [6.928, 3.569, 4.001], [7.993, 7.506, 7.723], [2.59, 10.867, 2.749], [8.763, 0.861, 3.058], [6.194, 11.138, 12.481], [3.28, 2.934, 8.519], [5.707, 13.158, 1.379], [11.213, 13.096, 5.243], [5.669, 4.346, 13.492], [11.308, 9.571, 5.195], [0.604, 1.219, 6.663], [5.88, 0.273, 4.977], [9.221, 1.929, 6.397], [5.152, 5.526, 9.851], [10.902, 13.606, 8.738], [10.718, 5.611, 6.178], [8.972, 9.469, 12.087], [0.53, 11.683, 5.84], [8.551, 6.619, 3.216]], "Sb": [[13.925, 6.233, 0.991], [12.281, 2.46, 3.879], [8.313, 5.346, 6.595], [8.251, 9.182, 5.88], [8.631, 3.067, 0.646], [4.764, 8.434, 7.415], [5.185, 1.958, 3.374], [0.427, 2.088, 1.997], [6.389, 5.565, 2.662], [11.832, 2.125, 10.663], [0.435, 1.099, 10.313], [6.552, 13.25, 9.009], [4.326, 11.979, 13.855], [3.637, 8.219, 3.052], [10.836, 13.92, 2.184], [2.381, 6.511, 10.395], [12.203, 4.59, 12.066], [10.698, 4.293, 2.25], [5.695, 11.557, 3.268], [3.868, 5.936, 13.884], [1.277, 4.612, 8.434], [12.406, 6.724, 3.387], [0.783, 12.207, 13.549], [0.164, 13.817, 4.573], [8.731, 7.948, 1.088], [12.405, 3.059, 0.324], [9.136, 11.794, 1.224], [3.747, 13.115, 9.689], [4.157, 0.253, 12.24], [7.416, 13.217, 11.871], [11.487, 0.991, 6.822], [8.403, 13.869, 5.191], [5.31, 3.294, 11.265], [13.485, 12.553, 9.862], [9.588, 11.546, 10.829], [11.357, 11.344, 7.075], [10.992, 9.659, 1.823], [13.581, 8.708, 5.153], [9.325, 4.875, 12.633], [2.9, 11.377, 5.216], [6.484, 7.255, 11.04], [1.708, 4.659, 2.515], [8.584, 2.105, 9.151], [10.831, 7.956, 11.528], [12.282, 9.671, 13.34], [11.416, 5.704, 8.526], [0.816, 8.839, 0.049], [13.935, 4.677, 4.742], [0.198, 10.159, 2.558], [12.048, 12.452, 12.388], [4.554, 4.336, 6.894], [1.412, 0.838, 13.01], [3.772, 10.359, 10.548], [2.992, 0.922, 6.508], [10.428, 1.059, 13.736], [13.838, 8.8, 9.098]]}}, "structure_relaxed_by_dft": {"cubic_cell_side_angstrom": 14.176, "positions_angstrom": {"S": [[2.245, 4.966, 12.241], [0.166, 7.502, 11.05], [2.698, 13.978, 4.132], [2.957, 8.83, 5.453], [13.621, 6.804, 7.577], [5.199, 6.586, 4.566], [10.199, 6.602, 14.001], [5.984, 9.291, 9.748], [3.606, 2.933, 4.888], [5.085, 7.681, 12.977], [13.687, 12.479, 2.123], [6.081, 10.277, 6.393], [8.606, 4.497, 8.944], [6.326, 1.41, 8.616], [2.908, 9.777, 8.384], [8.252, 11.431, 3.58], [9.04, 11.013, 7.457], [1.022, 11.502, 10.975], [2.579, 5.834, 6.658], [12.218, 3.423, 8.17], [7.6, 2.541, 11.568], [11.59, 9.35, 9.533], [5.717, 9.374, 2.321], [7.076, 3.61, 4.188], [8.09, 7.552, 7.984], [2.615, 10.863, 2.864], [8.743, 0.782, 3.126], [6.249, 11.145, 12.615], [3.406, 3.036, 8.452], [5.733, 13.147, 1.458], [11.152, 13.041, 5.166], [5.365, 3.934, 13.686], [11.433, 9.444, 5.406], [0.712, 1.525, 6.503], [5.96, 0.291, 5.063], [9.26, 1.895, 6.415], [5.315, 5.449, 10.018], [10.865, 13.703, 8.641], [10.638, 5.734, 6.095], [9.174, 9.597, 12.3], [0.585, 11.821, 5.948], [8.617, 6.646, 3.158]], "Sb": [[13.945, 6.146, 1.104], [12.141, 2.566, 3.772], [8.276, 5.448, 6.698], [8.276, 9.154, 6.066], [8.511, 3.218, 0.866], [4.777, 8.457, 7.463], [5.463, 1.927, 3.374], [0.374, 1.991, 2.227], [6.479, 5.526, 2.756], [11.96, 2.219, 10.399], [0.624, 1.426, 10.229], [6.662, 13.192, 9.234], [4.382, 11.929, 13.998], [3.697, 8.224, 3.202], [10.758, 13.997, 2.049], [2.452, 6.575, 10.407], [11.628, 4.631, 11.925], [10.96, 4.335, 1.841], [5.752, 11.603, 3.409], [3.836, 5.799, 13.955], [1.379, 4.59, 8.452], [12.43, 6.781, 3.465], [0.344, 12.336, 13.257], [0.227, 14.155, 4.437], [8.669, 8.07, 1.069], [12.433, 2.85, 14.009], [9.127, 11.751, 1.232], [3.854, 13.051, 9.819], [4.049, 0.17, 12.387], [7.57, 13.213, 12.095], [11.549, 0.905, 6.671], [8.474, 13.741, 5.253], [5.232, 3.179, 11.304], [13.642, 12.982, 9.614], [9.825, 11.619, 10.96], [11.447, 11.33, 7.107], [10.991, 9.633, 1.869], [13.733, 8.692, 5.291], [8.756, 4.75, 12.624], [2.866, 11.528, 5.352], [6.672, 7.184, 11.127], [1.631, 4.58, 2.728], [8.689, 2.008, 9.028], [11.001, 7.971, 11.766], [12.446, 9.731, 13.542], [11.45, 5.759, 8.42], [0.79, 8.714, 0.284], [13.833, 4.65, 4.864], [0.227, 10.263, 2.695], [12.047, 13.358, 12.016], [4.573, 4.447, 6.711], [1.309, 0.948, 13.013], [3.848, 10.282, 10.659], [3.052, 0.972, 6.451], [10.083, 1.183, 13.726], [13.925, 8.889, 9.084]]}}, "run_times": ["melt and quench on a learned NEP in LAMMPS, and an anneal on PET-MAD-S 1.6, 6 runs (98 to 102 atoms): 1,175 to 1,272 s each on 4 vCPUs (AMD EPYC).", "r²SCAN+rVV10 relaxation in VASP, 6 runs (98 to 102 atoms): 535 to 1,653 s each on 16 vCPUs (AMD EPYC, Intel Xeon).", "r²SCAN response to a field in VASP, with no result, 2 runs: 93 to 10,488 s each on 16 vCPUs (AMD EPYC).", "r²SCAN+rVV10 elastic constants in VASP, 6 runs (98 to 102 atoms): 758 to 1,712 s each on 16 vCPUs (AMD EPYC, Intel Xeon).", "HSE06 levels in VASP, 4 runs (98 to 102 atoms): 199 to 247 s each on 16 vCPUs (AMD EPYC, Intel Xeon).", "r²SCAN optical spectrum in VASP, 4 runs (98 to 102 atoms): 400 to 826 s each on 16 vCPUs (Intel Xeon).", "r²SCAN response to a field in VASP, 2 runs (102 atoms): 2,632 to 3,773 s each on 16 vCPUs (AMD EPYC).", "r²SCAN+rVV10 force constants in VASP, 2 runs (102 atoms): 522 to 708 s each on 16 vCPUs (AMD EPYC)."]}